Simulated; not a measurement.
{"material": "amorphous Zr₀.₇La₀.₃O₁.₈₅ on Si", "family": "amorphous insulators on silicon, germanium and other cubic channels", "design": {"channel": "Si", "host": "Zr", "guest": "La", "share": 0.3, "nitrogen": 0}, "what": "one periodic stack of amorphous Zr₀.₇La₀.₃O₁.₈₅ and Si(001), with two interfaces", "formula": "La12Zr28O90Si88", "method": "A stack is periodic, with two abrupt interfaces on Si(001), and has no native oxide, interlayer, hydrogen or fixed charge. The insulator has just enough extra anions to take the electrons of the faces' cut bonds. The insulator was melted and quenched between the faces by the learned potential PET-MAD, with every mass set to 25 u, under restraints that keep the channel whole, its back bonds free of anions, the anions apart and the film unpolarised. Then r²SCAN relaxed it for up to about eight steps at one k-point, with the channel's inner planes held, and lined up the two sides by the potentials at their atoms. The insulator's edges are medians over 6 cells of the glass alone, which PET-MAD quenched and r²SCAN relaxed. They are from PBE0 with 1/ε∞ of exact exchange, in one snapshot of PET-MAD's zero-point and 300 K vibrations. The channel's edges are HSE06's at r²SCAN's lattice, with the valence edge raised as spin–orbit coupling raises r²SCAN's. The code is our DFT code, but for the channel's lattice and spin–orbit shift and the glass's ε∞, which are VASP's.", "check_against_measurements": {"summary": "This method failed its check, against internal photoemission from one group on 12 channels and photoemission from seven groups on silicon. Between channels, a change in the insulator's conduction edge over the channel's valence edge was 0.68 eV off (root mean square), where 0.5 was allowed and predicting no change gives 0.70. A change of insulator was 0.69 eV off for electrons, against 0.64, and 0.87 for holes, against 0.92. Without silica, both were about twice as far off as predicting no change. Against internal photoemission, the conduction edges of insulators other than silica lay 0.5 eV too low on silicon, on average, and 0.5 eV too high on germanium. Barriers for holes were 0.7 eV too high on average, and Al₂O₃'s and HfO₂'s on silicon 0.9 to 2.3 eV too high. Nine of the alloy channels weren't compared, SiGe among them. The channel's gap, which the barrier for electrons subtracts, is unchecked, as are the density, the permittivity and the bonds.", "properties": {}}, "caveats": ["The potential feels no long-range field, and it sets where the ions near the interface end up, and so the interface's dipole. Melting eight pairs again in r²SCAN moved their mean barriers by up to 0.7 eV, and the standard errors leave that out.", "A stack has a gap if r²SCAN gives it over 0.3 eV at its one k-point. The others are averaged in, and the mean is unsound if they are the majority.", "By our own rule, a cell is partly crystallised if its cations' strongest Bragg peak is over half a perfect crystal's. Glassy ones have 0.15 to 0.4 of it, and some lie between.", "The hybrid's gaps of these glasses can miss those of real films by about 2 eV either way. Silica's is 9.9 eV against a measured 8.9 (Afanas'ev and Stesmans, 2000)."], "why_null": "On silicon, melts by this potential put the conduction edges of Al₂O₃, AlN and ZrO₂ 0.9 to 1.7 eV below those from internal photoemission, so such melts' barriers are left null where the cations are mostly Al or mostly Zr.", "against_photoemission": "This very pair wasn't compared. In the check's ZrO₂ on Si, the insulator's conduction edge over the channel's valence edge is 0.57 eV below the median of 3 series of measurements (whose values span 1.0 eV), and the barrier for holes is 0.30 eV above the median of 3 series of measurements (whose values span 0.6 eV). This design may miss by another amount.", "this_stack": {"electron_barrier_ev": null, "hole_barrier_ev": null, "r2scan_gap_at_one_k_point_ev": 1.157}, "mean_of_all_stacks": {"electron_barrier_ev": null, "hole_barrier_ev": null, "percent_with_a_gap": 80.0}, "partly_crystallised": false, "strongest_bragg_peak_of_the_cations": 0.289, "mean_atom_of_the_channel_faces": {"bonds_to_insulator_anions": 2.0, "bonds_to_insulator_cations": 0.0, "bonds_along_the_face": 0.0, "share_with_under_four_bonds": 0.0}, "largest_force_left_ev_angstrom": 0.061, "quench_ps": 13.8, "structure_from_learned_potential": {"lattice_angstrom": [[10.88, 0.0, 0.0], [0.0, 10.88, 0.0], [0.0, 0.0, 31.256]], "sites_fractional": [["Si", 0.9835, 0.9858, 0.4388], ["Si", 0.2878, 0.2737, 0.4349], ["Si", 0.0178, 0.5297, 0.4348], ["Si", 0.2375, 0.7232, 0.4305], ["Si", 0.5176, 0.0391, 0.4351], ["Si", 0.7321, 0.2371, 0.4358], ["Si", 0.4765, 0.4958, 0.4369], ["Si", 0.7787, 0.7717, 0.4403], ["Si", 0.1263, 0.3747, 0.3947], ["Si", 0.3849, 0.1372, 0.3877], ["Si", 0.1319, 0.884, 0.3949], ["Si", 0.3753, 0.621, 0.387], ["Si", 0.6244, 0.3829, 0.3944], ["Si", 0.8739, 0.1248, 0.3934], ["Si", 0.6248, 0.8778, 0.3983], ["Si", 0.8727, 0.6305, 0.3922], ["Si", 0.0006, 0.2499, 0.3499], ["Si", 0.2534, 0.0048, 0.3489], ["Si", 0.0041, 0.7562, 0.3496], ["Si", 0.2469, 0.4957, 0.347], ["Si", 0.5081, 0.2609, 0.3465], ["Si", 0.7487, 0.9976, 0.3499], ["Si", 0.5048, 0.7545, 0.3497], ["Si", 0.7502, 0.5024, 0.3493], ["Si", 0.125, 0.125, 0.3046], ["Si", 0.375, 0.375, 0.3046], ["Si", 0.125, 0.625, 0.3046], ["Si", 0.375, 0.875, 0.3046], ["Si", 0.625, 0.125, 0.3046], ["Si", 0.875, 0.375, 0.3046], ["Si", 0.625, 0.625, 0.3046], ["Si", 0.875, 0.875, 0.3046], ["Si", 0.0, 0.0, 0.2611], ["Si", 0.25, 0.25, 0.2611], ["Si", 0.0, 0.5, 0.2611], ["Si", 0.25, 0.75, 0.2611], ["Si", 0.5, 0.0, 0.2611], ["Si", 0.75, 0.25, 0.2611], ["Si", 0.5, 0.5, 0.2611], ["Si", 0.75, 0.75, 0.2611], ["Si", 0.125, 0.375, 0.2176], ["Si", 0.375, 0.125, 0.2176], ["Si", 0.125, 0.875, 0.2176], ["Si", 0.375, 0.625, 0.2176], ["Si", 0.625, 0.375, 0.2176], ["Si", 0.875, 0.125, 0.2176], ["Si", 0.625, 0.875, 0.2176], ["Si", 0.875, 0.625, 0.2176], ["Si", 0.0, 0.25, 0.174], ["Si", 0.25, 0.0, 0.174], ["Si", 0.0, 0.75, 0.174], ["Si", 0.25, 0.5, 0.174], ["Si", 0.5, 0.25, 0.174], ["Si", 0.75, 0.0, 0.174], ["Si", 0.5, 0.75, 0.174], ["Si", 0.75, 0.5, 0.174], ["Si", 0.125, 0.125, 0.1305], ["Si", 0.375, 0.375, 0.1305], ["Si", 0.125, 0.625, 0.1305], ["Si", 0.375, 0.875, 0.1305], ["Si", 0.625, 0.125, 0.1305], ["Si", 0.875, 0.375, 0.1305], ["Si", 0.625, 0.625, 0.1305], ["Si", 0.875, 0.875, 0.1305], ["Si", 0.0017, 0.9966, 0.089], ["Si", 0.2475, 0.2527, 0.0886], ["Si", 0.9955, 0.5056, 0.0862], ["Si", 0.2501, 0.75, 0.0852], ["Si", 0.5005, 0.0006, 0.0855], ["Si", 0.7453, 0.2535, 0.0856], ["Si", 0.4991, 0.5003, 0.085], ["Si", 0.7488, 0.7535, 0.0847], ["Si", 0.1201, 0.3758, 0.0458], ["Si", 0.373, 0.1309, 0.0452], ["Si", 0.1272, 0.881, 0.0428], ["Si", 0.3673, 0.6204, 0.0399], ["Si", 0.6259, 0.3797, 0.0386], ["Si", 0.8739, 0.1191, 0.0478], ["Si", 0.6233, 0.8803, 0.0384], ["Si", 0.8766, 0.631, 0.0399], ["Si", 0.0126, 0.2283, 0.0068], ["Si", 0.2288, 0.033, 0.0009], ["Si", 0.986, 0.7797, 0.998], ["Si", 0.251, 0.4723, 0.9973], ["Si", 0.469, 0.2745, 0.0002], ["Si", 0.7786, 0.9918, 0.997], ["Si", 0.5148, 0.726, 0.9986], ["Si", 0.735, 0.5268, 0.995], ["O", 0.6434, 0.8983, 0.6027], ["Zr", 0.7318, 0.8238, 0.5472], ["Zr", 0.2524, 0.7636, 0.6492], ["O", 0.122, 0.6339, 0.4418], ["Zr", 0.944, 0.7584, 0.6374], ["La", 0.518, 0.9893, 0.9301], ["O", 0.8682, 0.0884, 0.6153], ["O", 0.2371, 0.2025, 0.4777], ["O", 0.1948, 0.2944, 0.7324], ["La", 0.2034, 0.072, 0.8809], ["Zr", 0.4641, 0.8895, 0.8218], ["O", 0.348, 0.8606, 0.6997], ["O", 0.4634, 0.7669, 0.951], ["O", 0.4226, 0.0085, 0.4734], ["O", 0.7366, 0.282, 0.8849], ["O", 0.8348, 0.0791, 0.8526], ["O", 0.0258, 0.2905, 0.6258], ["O", 0.7551, 0.721, 0.4893], ["O", 0.1777, 0.5075, 0.9535], ["Zr", 0.9944, 0.5323, 0.8009], ["La", 0.245, 0.7675, 0.9204], ["O", 0.2675, 0.5938, 0.8809], ["Zr", 0.7004, 0.0319, 0.6446], ["Zr", 0.8317, 0.2886, 0.6042], ["O", 0.1259, 0.139, 0.9898], ["O", 0.1209, 0.1588, 0.8154], ["O", 0.0089, 0.0464, 0.9131], ["O", 0.4955, 0.0304, 0.6462], ["O", 0.9068, 0.8446, 0.5802], ["O", 0.1074, 0.6629, 0.6152], ["Zr", 0.5922, 0.6507, 0.9022], ["O", 0.7366, 0.5699, 0.7472], ["O", 0.7058, 0.562, 0.8612], ["O", 0.5896, 0.6772, 0.6842], ["Zr", 0.4473, 0.717, 0.7295], ["O", 0.7117, 0.6538, 0.5795], ["Zr", 0.447, 0.3363, 0.9], ["O", 0.5686, 0.4661, 0.6424], ["O", 0.4347, 0.5444, 0.7594], ["O", 0.2847, 0.9858, 0.9556], ["Zr", 0.7102, 0.4916, 0.6902], ["O", 0.7859, 0.9867, 0.526], ["O", 0.8424, 0.3808, 0.6666], ["O", 0.9663, 0.7003, 0.7822], ["La", 0.3505, 0.4095, 0.6983], ["O", 0.6062, 0.9471, 0.8617], ["O", 0.1527, 0.4478, 0.6648], ["La", 0.6375, 0.4539, 0.7977], ["O", 0.1721, 0.4897, 0.8169], ["O", 0.5181, 0.5737, 0.4793], ["O", 0.113, 0.8635, 0.8636], ["O", 0.9754, 0.4869, 0.4824], ["O", 0.1323, 0.0859, 0.5576], ["O", 0.6993, 0.2336, 0.7908], ["O", 0.8049, 0.3073, 0.4733], ["Zr", 0.3495, 0.5775, 0.8215], ["Zr", 0.9369, 0.0307, 0.5559], ["O", 0.9886, 0.5573, 0.8717], ["Zr", 0.184, 0.199, 0.6061], ["O", 0.3709, 0.9133, 0.8818], ["O", 0.695, 0.3608, 0.5644], ["O", 0.6251, 0.6295, 0.9855], ["O", 0.9136, 0.2152, 0.5488], ["La", 0.923, 0.218, 0.7958], ["Zr", 0.5613, 0.6371, 0.6164], ["O", 0.8542, 0.4183, 0.8188], ["O", 0.4981, 0.1701, 0.8749], ["O", 0.7505, 0.0524, 0.9495], ["La", 0.7822, 0.7818, 0.7371], ["O", 0.3108, 0.7335, 0.475], ["O", 0.1815, 0.0202, 0.7332], ["O", 0.3928, 0.1068, 0.5605], ["O", 0.0408, 0.7535, 0.9506], ["Zr", 0.4492, 0.9344, 0.5898], ["O", 0.7895, 0.4977, 0.948], ["Zr", 0.8824, 0.1759, 0.9129], ["O", 0.3401, 0.2389, 0.6404], ["La", 0.7731, 0.5004, 0.5189], ["La", 0.1275, 0.855, 0.7897], ["O", 0.4499, 0.4236, 0.8387], ["Zr", 0.3256, 0.0443, 0.6775], ["Zr", 0.6516, 0.1216, 0.8429], ["O", 0.4625, 0.5564, 0.5664], ["O", 0.4142, 0.7548, 0.6101], ["Zr", 0.0016, 0.0064, 0.6974], ["O", 0.4064, 0.1597, 0.727], ["O", 0.666, 0.207, 0.6262], ["O", 0.6254, 0.1365, 0.4508], ["O", 0.0842, 0.8351, 0.6733], ["O", 0.5201, 0.4877, 0.9219], ["O", 0.8787, 0.8828, 0.9849], ["O", 0.9907, 0.3171, 0.8856], ["Zr", 0.2499, 0.1467, 0.7702], ["O", 0.9516, 0.1755, 0.7192], ["O", 0.3308, 0.6258, 0.682], ["Zr", 0.424, 0.6942, 0.5228], ["O", 0.1919, 0.363, 0.5695], ["O", 0.0256, 0.0398, 0.4856], ["O", 0.9203, 0.4618, 0.5773], ["O", 0.5688, 0.8048, 0.7678], ["O", 0.6034, 0.3548, 0.7229], ["O", 0.4827, 0.6984, 0.8511], ["Zr", 0.2846, 0.0358, 0.5155], ["Zr", 0.1434, 0.4528, 0.8906], ["O", 0.5454, 0.8208, 0.5347], ["O", 0.3797, 0.3849, 0.4517], ["O", 0.9268, 0.2684, 0.9673], ["O", 0.2631, 0.3086, 0.8937], ["O", 0.1418, 0.1043, 0.6606], ["O", 0.3256, 0.748, 0.788], ["O", 0.3169, 0.8741, 0.5418], ["O", 0.3604, 0.3731, 0.9846], ["O", 0.8868, 0.874, 0.4466], ["O", 0.5034, 0.213, 0.9545], ["O", 0.8522, 0.9031, 0.6705], ["La", 0.8997, 0.8607, 0.8989], ["O", 0.6891, 0.0509, 0.7086], ["Zr", 0.8338, 0.4491, 0.8868], ["Zr", 0.085, 0.4721, 0.6041], ["Zr", 0.0308, 0.3327, 0.6967], ["O", 0.5502, 0.0531, 0.7913], ["O", 0.3124, 0.0042, 0.8082], ["O", 0.9813, 0.4215, 0.7486], ["Zr", 0.5919, 0.1664, 0.7412], ["La", 0.5062, 0.3127, 0.589], ["O", 0.9492, 0.9365, 0.7527], ["La", 0.0293, 0.2774, 0.4948], ["O", 0.8433, 0.6449, 0.671], ["O", 0.2821, 0.9434, 0.624], ["O", 0.7152, 0.7776, 0.9159]]}, "structure_after_r2scan": {"lattice_angstrom": [[10.88, 0.0, 0.0], [0.0, 10.88, 0.0], [0.0, 0.0, 31.256]], "sites_fractional": [["Si", 0.9803, 0.9812, 0.4384], ["Si", 0.2859, 0.2686, 0.434], ["Si", 0.0187, 0.5245, 0.4338], ["Si", 0.2351, 0.719, 0.4307], ["Si", 0.5183, 0.0356, 0.4344], ["Si", 0.73, 0.2337, 0.4355], ["Si", 0.4751, 0.4896, 0.4359], ["Si", 0.7784, 0.7662, 0.4395], ["Si", 0.1267, 0.3715, 0.394], ["Si", 0.3846, 0.1333, 0.3874], ["Si", 0.1312, 0.8816, 0.3954], ["Si", 0.3743, 0.6192, 0.3873], ["Si", 0.6242, 0.3801, 0.3942], ["Si", 0.8726, 0.1222, 0.3934], ["Si", 0.6249, 0.8739, 0.3983], ["Si", 0.8734, 0.6264, 0.3917], ["Si", 0.999, 0.2477, 0.3497], ["Si", 0.2521, 0.0027, 0.3487], ["Si", 0.0037, 0.7546, 0.3494], ["Si", 0.2466, 0.4947, 0.3468], ["Si", 0.5067, 0.2591, 0.3463], ["Si", 0.7475, 0.9955, 0.3497], ["Si", 0.5036, 0.7528, 0.3495], ["Si", 0.7492, 0.5005, 0.3488], ["Si", 0.125, 0.125, 0.3046], ["Si", 0.375, 0.375, 0.3046], ["Si", 0.125, 0.625, 0.3046], ["Si", 0.375, 0.875, 0.3046], ["Si", 0.625, 0.125, 0.3046], ["Si", 0.875, 0.375, 0.3046], ["Si", 0.625, 0.625, 0.3046], ["Si", 0.875, 0.875, 0.3046], ["Si", 0.0, 0.0, 0.2611], ["Si", 0.25, 0.25, 0.2611], ["Si", 0.0, 0.5, 0.2611], ["Si", 0.25, 0.75, 0.2611], ["Si", 0.5, 0.0, 0.2611], ["Si", 0.75, 0.25, 0.2611], ["Si", 0.5, 0.5, 0.2611], ["Si", 0.75, 0.75, 0.2611], ["Si", 0.125, 0.375, 0.2176], ["Si", 0.375, 0.125, 0.2176], ["Si", 0.125, 0.875, 0.2176], ["Si", 0.375, 0.625, 0.2176], ["Si", 0.625, 0.375, 0.2176], ["Si", 0.875, 0.125, 0.2176], ["Si", 0.625, 0.875, 0.2176], ["Si", 0.875, 0.625, 0.2176], ["Si", 0.0, 0.25, 0.174], ["Si", 0.25, 0.0, 0.174], ["Si", 0.0, 0.75, 0.174], ["Si", 0.25, 0.5, 0.174], ["Si", 0.5, 0.25, 0.174], ["Si", 0.75, 0.0, 0.174], ["Si", 0.5, 0.75, 0.174], ["Si", 0.75, 0.5, 0.174], ["Si", 0.125, 0.125, 0.1305], ["Si", 0.375, 0.375, 0.1305], ["Si", 0.125, 0.625, 0.1305], ["Si", 0.375, 0.875, 0.1305], ["Si", 0.625, 0.125, 0.1305], ["Si", 0.875, 0.375, 0.1305], ["Si", 0.625, 0.625, 0.1305], ["Si", 0.875, 0.875, 0.1305], ["Si", 0.0019, 0.996, 0.0891], ["Si", 0.2475, 0.252, 0.0887], ["Si", 0.9964, 0.5043, 0.0865], ["Si", 0.2513, 0.7488, 0.0855], ["Si", 0.501, 0.9997, 0.0859], ["Si", 0.7462, 0.2524, 0.0858], ["Si", 0.4999, 0.499, 0.085], ["Si", 0.75, 0.7519, 0.0847], ["Si", 0.1194, 0.3741, 0.0456], ["Si", 0.3727, 0.1284, 0.0457], ["Si", 0.1282, 0.8794, 0.0433], ["Si", 0.3675, 0.6187, 0.0398], ["Si", 0.6264, 0.3774, 0.0384], ["Si", 0.8735, 0.1176, 0.0478], ["Si", 0.6235, 0.8788, 0.0386], ["Si", 0.8776, 0.6283, 0.0398], ["Si", 0.0135, 0.2248, 0.0069], ["Si", 0.2292, 0.0306, 0.0013], ["Si", 0.9876, 0.7775, 0.9991], ["Si", 0.2525, 0.4692, 0.9976], ["Si", 0.4687, 0.2712, 0.0011], ["Si", 0.7795, 0.9874, 0.9976], ["Si", 0.5168, 0.7235, 0.9989], ["Si", 0.7355, 0.5244, 0.9951], ["O", 0.6452, 0.891, 0.6019], ["Zr", 0.7327, 0.8143, 0.5467], ["Zr", 0.2539, 0.7532, 0.6491], ["O", 0.1199, 0.6304, 0.4432], ["Zr", 0.9459, 0.748, 0.6365], ["La", 0.516, 0.9864, 0.9305], ["O", 0.8719, 0.0794, 0.6156], ["O", 0.2354, 0.1948, 0.4766], ["O", 0.1996, 0.2863, 0.7318], ["La", 0.2033, 0.0672, 0.8806], ["Zr", 0.4653, 0.8822, 0.8218], ["O", 0.3494, 0.8506, 0.6997], ["O", 0.466, 0.7638, 0.951], ["O", 0.4258, 0.0016, 0.4733], ["O", 0.7378, 0.2743, 0.8851], ["O", 0.8352, 0.0712, 0.8525], ["O", 0.0297, 0.2817, 0.6253], ["O", 0.7544, 0.7128, 0.4885], ["O", 0.1791, 0.503, 0.9535], ["Zr", 0.9959, 0.5245, 0.801], ["La", 0.2477, 0.7619, 0.9201], ["O", 0.2685, 0.5872, 0.8809], ["Zr", 0.7032, 0.022, 0.6445], ["Zr", 0.835, 0.2782, 0.6042], ["O", 0.1269, 0.1366, 0.9896], ["O", 0.1196, 0.1469, 0.8144], ["O", 0.0105, 0.0416, 0.9135], ["O", 0.4978, 0.0184, 0.6469], ["O", 0.9096, 0.8345, 0.5793], ["O", 0.1105, 0.6528, 0.6151], ["Zr", 0.5941, 0.6449, 0.9027], ["O", 0.7391, 0.56, 0.7466], ["O", 0.7044, 0.5514, 0.8613], ["O", 0.5917, 0.6667, 0.684], ["Zr", 0.4489, 0.7072, 0.7295], ["O", 0.7139, 0.645, 0.5801], ["Zr", 0.4481, 0.3306, 0.9011], ["O", 0.5657, 0.4563, 0.643], ["O", 0.4375, 0.5354, 0.7597], ["O", 0.2858, 0.9825, 0.9559], ["Zr", 0.7118, 0.4824, 0.6898], ["O", 0.7861, 0.9774, 0.5264], ["O", 0.845, 0.3717, 0.6664], ["O", 0.9684, 0.6927, 0.7823], ["La", 0.3572, 0.3992, 0.6977], ["O", 0.6046, 0.9405, 0.8626], ["O", 0.1564, 0.4383, 0.6644], ["La", 0.6387, 0.4447, 0.7973], ["O", 0.1736, 0.4833, 0.8171], ["O", 0.5177, 0.5649, 0.4791], ["O", 0.1124, 0.8573, 0.8631], ["O", 0.9757, 0.478, 0.4811], ["O", 0.1348, 0.0764, 0.5572], ["O", 0.6993, 0.2254, 0.7908], ["O", 0.8002, 0.3026, 0.4742], ["Zr", 0.3514, 0.5694, 0.8218], ["Zr", 0.9389, 0.0207, 0.5552], ["O", 0.9885, 0.5502, 0.8717], ["Zr", 0.1882, 0.1894, 0.6056], ["O", 0.3693, 0.9087, 0.8815], ["O", 0.6981, 0.3534, 0.5651], ["O", 0.6268, 0.6278, 0.9848], ["O", 0.9142, 0.2051, 0.5487], ["La", 0.9232, 0.2094, 0.7955], ["Zr", 0.5615, 0.6267, 0.6161], ["O", 0.8561, 0.4096, 0.8189], ["O", 0.4995, 0.1652, 0.8752], ["O", 0.7506, 0.0475, 0.95], ["La", 0.7844, 0.7724, 0.736], ["O", 0.3087, 0.7287, 0.4753], ["O", 0.1831, 0.0109, 0.7326], ["O", 0.3951, 0.0993, 0.5607], ["O", 0.0444, 0.7509, 0.9517], ["Zr", 0.451, 0.9244, 0.5896], ["O", 0.7897, 0.4934, 0.948], ["Zr", 0.8829, 0.1702, 0.9137], ["O", 0.3446, 0.2299, 0.6397], ["La", 0.7761, 0.4916, 0.5186], ["La", 0.1297, 0.8473, 0.7894], ["O", 0.452, 0.4171, 0.8392], ["Zr", 0.3284, 0.0328, 0.6774], ["Zr", 0.6525, 0.1139, 0.8433], ["O", 0.4616, 0.5462, 0.5666], ["O", 0.4161, 0.7457, 0.6111], ["Zr", 0.0037, 0.9978, 0.6966], ["O", 0.4086, 0.1506, 0.727], ["O", 0.6688, 0.1964, 0.6262], ["O", 0.6237, 0.134, 0.4513], ["O", 0.0858, 0.8264, 0.6724], ["O", 0.5215, 0.4819, 0.9227], ["O", 0.8797, 0.8791, 0.9854], ["O", 0.9918, 0.3104, 0.8859], ["Zr", 0.2507, 0.1378, 0.7696], ["O", 0.9564, 0.167, 0.7189], ["O", 0.3322, 0.6156, 0.6824], ["Zr", 0.4236, 0.6836, 0.522], ["O", 0.1976, 0.3531, 0.5694], ["O", 0.0208, 0.0348, 0.4855], ["O", 0.9248, 0.4519, 0.5762], ["O", 0.5706, 0.796, 0.7674], ["O", 0.6046, 0.345, 0.7226], ["O", 0.4834, 0.6928, 0.8517], ["Zr", 0.2883, 0.0286, 0.5152], ["Zr", 0.1437, 0.4464, 0.8911], ["O", 0.5462, 0.808, 0.5354], ["O", 0.3783, 0.3791, 0.4512], ["O", 0.9277, 0.2646, 0.9672], ["O", 0.264, 0.3021, 0.894], ["O", 0.1452, 0.0949, 0.66], ["O", 0.3265, 0.7392, 0.7877], ["O", 0.3202, 0.8674, 0.542], ["O", 0.3606, 0.3692, 0.9847], ["O", 0.886, 0.8681, 0.4474], ["O", 0.5026, 0.2083, 0.9554], ["O", 0.8543, 0.8922, 0.6696], ["La", 0.9058, 0.8534, 0.8991], ["O", 0.6928, 0.0406, 0.7086], ["Zr", 0.834, 0.4423, 0.8869], ["Zr", 0.089, 0.4619, 0.6034], ["Zr", 0.0345, 0.3255, 0.6967], ["O", 0.5528, 0.0443, 0.7914], ["O", 0.3146, 0.9966, 0.8074], ["O", 0.9854, 0.4127, 0.7489], ["Zr", 0.594, 0.1563, 0.7408], ["La", 0.508, 0.3025, 0.5886], ["O", 0.9509, 0.9281, 0.7518], ["La", 0.0283, 0.2693, 0.4943], ["O", 0.8461, 0.6345, 0.6705], ["O", 0.2845, 0.9338, 0.6239], ["O", 0.7217, 0.7676, 0.9146]]}, "definitions": "The barrier for holes is the channel's valence edge less the insulator's, and that for electrons is the insulator's conduction edge less the channel's. By our own rule, the glass's valence edge passes over one filled level for every 20 anions, which in oxides usually puts it 0.2 to 0.7 eV under the highest, and with nitrogen can put it further. Its conduction edge passes over up to as many empty levels that are spread over fewer than ten atoms.", "run_times": ["r²SCAN and HSE06 on the channel's crystal in our DFT code (8 atoms): 26 s on 16 vCPUs (Intel Xeon).", "melt, quench and vibrations of the glass with PET-MAD, 6 runs (97 atoms): 1,274 to 2,112 s each on 4 vCPUs (AMD EPYC, Intel Xeon).", "r²SCAN relaxation of the glass in our DFT code, 6 runs (97 atoms): 145 to 419 s each on 16 vCPUs (AMD EPYC).", "levels of the glass in our DFT code, once with HSE06 and twice with dielectric-dependent PBE0, 6 runs (97 atoms): 240 to 477 s each on 16 vCPUs (AMD EPYC, Intel Xeon).", "melt and quench of the insulator on the channel with PET-MAD, 10 runs (218 atoms): 539 to 1,096 s each on 16 vCPUs (AMD EPYC, Intel Xeon).", "r²SCAN relaxation of the stack in our DFT code, 10 runs (218 atoms): 180 to 417 s each on 16 vCPUs (AMD EPYC, Intel Xeon)."]}